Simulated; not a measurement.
{"formula": "Sn3GeS4", "space_group": "Pm", "property": "electronic permittivity and Born charges", "method": {"name": "HSE06 perturbation theory, with the ions held, on the structure from r²SCAN+rVV10", "program": "dft", "known_error": "In our tests of HSE06 on 19 crystals without moments, the electronic permittivity was typically 2% from the measured one, and at worst 35% too low."}, "notes": ["The indices and the reflectance, at normal incidence, hold well below the gap and above the vibrations, and the polarisability is by Clausius and Mossotti's relation. A single permittivity is a mean over directions, and the single index and the reflectance follow from the mean electronic permittivity. The principal indices are listed lowest first, and the birefringence is their spread.", "Tensors have x along a and y in the plane of a and b, and a Born tensor is that of the atom at its site's listed position, with a row for each direction of the field. An element's sites are numbered in the structure's order.", "The structure's stability wasn't tested in HSE06.", "The values leave out spin–orbit coupling."], "caution": "Some of these results are doubtful; see the notes after them.", "values": {"electronic_permittivity": 11.6, "refractive_index": 3.41, "principal_refractive_indices": [3.271, 3.439, 3.52], "birefringence": 0.249, "reflectance_below_the_gap": 0.299, "electronic_polarisability_Å3_per_formula_unit": 35.2, "electronic_permittivity_tensor": [[10.7, 0, 0.2], [0, 12.4, 0], [0.2, 0, 11.8]], "born_charges_e": [{"site": "Sn1", "mean": 3.6, "tensor": [[3.45, 0, 0.79], [0, 3.6, 0], [-0.14, 0, 3.76]]}, {"site": "Sn2", "mean": 3.57, "tensor": [[3.34, 0, -0.6], [0, 3.64, 0], [0.29, 0, 3.74]]}, {"site": "Sn3", "mean": 3.38, "tensor": [[3.24, 0, -0.52], [0, 3.62, 0], [0.31, 0, 3.29]]}, {"site": "Ge", "mean": 2.97, "tensor": [[1.99, 0, 0.9], [0, 3.58, 0], [0.08, 0, 3.33]]}, {"site": "S1", "mean": -3.31, "tensor": [[-2.44, 0, 0.46], [0, -3.88, 0], [0.56, 0, -3.6]]}, {"site": "S2", "mean": -3.54, "tensor": [[-3.31, 0, -0.8], [0, -3.76, 0], [-0.8, 0, -3.54]]}, {"site": "S3", "mean": -3.43, "tensor": [[-3.21, 0, 0.75], [0, -3.49, 0], [0.84, 0, -3.58]]}, {"site": "S4", "mean": -3.26, "tensor": [[-3.06, 0, -0.98], [0, -3.31, 0], [-1.14, 0, -3.4]]}]}, "structure": {"cell": {"a": 4.446, "b": 3.87, "c": 11.003, "beta": 90.12}, "sites": [["Sn", "1a", 0, 0, 0], ["Sn", "1a", 0.2444, 0, 0.4868], ["Sn", "1b", 0.4963, 0.5, 0.7304], ["Ge", "1b", 0.7311, 0.5, 0.2333], ["S", "1a", 0.3857, 0, 0.2534], ["S", "1a", 0.8876, 0, 0.7606], ["S", "1b", 0.3904, 0.5, 0.9632], ["S", "1b", 0.8531, 0.5, 0.4478]], "relaxed_in": "r²SCAN+rVV10", "starting_structure": "a calculated one from the Open Quantum Materials Database"}, "ground_state": {"method": "r²SCAN+rVV10", "program": "dft", "energy_above_hull_meV_per_atom": 15, "magnetic_order": "none"}, "notes_on_the_results": {"notes": ["Those differ slightly, which adds to the error of any difference between the runs, and can by itself fail a check.", "The field's first k-mesh was too coarse, so HSE06's response is from a finer one.", "Light that passes straight through the layers has indices of 3.277 and 3.520, which differ by 0.243.", "Where the gap without exact exchange is narrow or closed, as it is here, HSE06's electronic permittivity can be far off.", "The remaining notes are on the crystal's structure and ground state.", "At its size, the gap in r²SCAN+rVV10 is typically 20 to 40% too narrow, by our tests, and can be under half the real one."]}, "run_times": {"this_property": ["HSE06 single point (8 atoms, 50 k-points): 15 s on 16 vCPUs (AMD EPYC).", "HSE06 DFPT permittivity and Born charges with their ground state (8 atoms, 50 k-points): 14 min on 16 vCPUs (AMD EPYC).", "r²SCAN DFPT permittivity and Born charges with their ground state (8 atoms, 50 k-points): 40 s on 16 vCPUs (AMD EPYC).", "r²SCAN DFPT permittivity and Born charges with their ground state (8 atoms, 120 k-points, further k-points of its own for the field's response): 38 s on 16 vCPUs (AMD EPYC).", "HSE06 DFPT permittivity and Born charges with their ground state (8 atoms, 192 k-points, further k-points of its own for the field's response): 4.8 min on 32 vCPUs (AMD EPYC).", "Together these used 6.7 vCPU-hours."]}}